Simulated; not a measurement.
{"material": "amorphous Zr₃₅Hf₂₅La₂₅Ti₁₅ oxide", "nominal_atomic_percent": {"Hf": 8.7, "La": 8.7, "O": 65.22, "Ti": 5.22, "Zr": 12.17}, "how_its_cells_were_made": "The learned potential PET-MAD-S 1.6 cooled 6 melts of about 99 atoms (starting temperature 4400 to 4500 K) at 97 to 99 K/ps, with its pressure corrected to DFT's, to 45% of their starting temperature, and then to 300 K in a few ps. VASP, in r²SCAN+rVV10 without spin, then relaxed each glass's atoms and volume at 0 K. Springs kept the hot anions from pairing. So fast a quench leaves more disorder than a real glass has, and the composition may really crystallise or unmix.", "cell": "Number 4 of 6. One cell's values scatter about the glass's.", "atoms_in_the_cell": {"Hf": 8, "La": 8, "O": 64, "Ti": 6, "Zr": 12}, "structure": {"method": "A learned potential's quench, last relaxed in r²SCAN+rVV10 by our DFT code.", "cubic_cell_side_angstrom": 10.957, "positions_angstrom": {"Hf": [[0.28, 6.86, 1.63], [3.49, 10.8, 8.6], [9.06, 1.19, 9.94], [5.59, 5.8, 1.66], [0.85, 5.33, 7.27], [8.51, 5.36, 5.59], [3.89, 5.23, 9.1], [3.45, 7.75, 0.09]], "La": [[1.77, 2.03, 3.18], [5.74, 2.84, 10.69], [6.86, 10.7, 1.89], [9.19, 4.63, 9.58], [5.66, 2.74, 4.03], [0.71, 8.3, 8.85], [3.77, 9.03, 3.36], [0.23, 10.16, 1.64]], "O": [[9.13, 0.04, 2.29], [5.32, 0.41, 3.87], [3.71, 3.5, 9.97], [3.89, 6.97, 2.09], [10.7, 9.05, 6.33], [10.57, 5.62, 5.73], [2.71, 3.79, 4.53], [10.35, 8.08, 0.12], [0.19, 0.42, 3.88], [2.4, 9.68, 7.17], [1.08, 6.43, 3.54], [2.47, 1.13, 5.3], [8.72, 5.25, 3.52], [5.11, 10.85, 7.39], [10.83, 0.52, 10.58], [10.09, 5.25, 0.94], [7.6, 6.35, 7.21], [10.19, 8.06, 2.91], [1.55, 7.12, 6.72], [7.85, 10.57, 10.54], [6.78, 1.51, 5.98], [8.59, 10.76, 5.09], [8.53, 0.42, 8.08], [1.75, 8.2, 1.16], [1.79, 5.26, 1.52], [10.29, 2.29, 8.76], [2.4, 1.54, 8.1], [0.65, 3.95, 10.02], [5.03, 0.27, 9.95], [10.65, 0.57, 6.72], [5.98, 4.69, 8.72], [4.96, 6.35, 10.68], [7.85, 6.49, 9.96], [2.56, 10.92, 2.16], [6.98, 4.41, 1.23], [2.48, 0.38, 10.37], [0.71, 3.33, 6.71], [7.73, 8.42, 1.34], [6.41, 6.6, 3.2], [4.56, 9.47, 1.07], [1.72, 2.42, 0.83], [1.6, 9.01, 4.45], [4.73, 2.98, 6.5], [8.86, 7.39, 5.1], [2.77, 4.69, 7.5], [3.57, 6.78, 4.83], [9.67, 2.51, 5.0], [6.84, 9.28, 3.78], [2.44, 6.5, 9.78], [10.71, 3.09, 2.34], [4.92, 1.41, 1.42], [4.64, 9.13, 5.51], [8.77, 3.81, 7.2], [4.7, 6.89, 7.84], [6.59, 8.56, 9.22], [7.01, 2.02, 8.96], [7.82, 2.16, 3.05], [8.72, 2.75, 0.16], [10.69, 6.15, 8.62], [7.37, 9.5, 6.93], [3.18, 9.02, 9.53], [6.86, 4.23, 5.43], [4.5, 4.4, 2.54], [9.47, 9.07, 8.67]], "Ti": [[9.3, 0.96, 3.94], [9.15, 10.01, 6.98], [10.11, 2.38, 6.76], [3.79, 0.16, 0.73], [6.54, 6.68, 8.55], [0.7, 3.98, 0.9]], "Zr": [[3.54, 7.84, 6.52], [1.18, 10.55, 5.69], [1.25, 1.96, 9.8], [7.98, 7.74, 3.28], [8.76, 3.78, 2.17], [2.81, 2.82, 6.44], [6.66, 3.11, 7.17], [0.0, 7.54, 4.91], [6.65, 10.57, 8.69], [6.25, 10.51, 5.45], [2.93, 5.54, 3.43], [8.4, 8.4, 10.39]]}}, "density": {"method": "The volume that VASP's r²SCAN+rVV10 gave after the learned potential's quench.", "known_error": "It was 4% from the measured density (root mean square) in 45 oxide glasses and dense films.", "g_per_cm3": 6.24}, "thermal_conductivity": {"method": "Calculated by the harmonic theory of Allen and Feldman, in r²SCAN+rVV10 without spin, by our plane-wave PAW DFT code. That relaxed the cell's atoms again at its volume, to 0.003 eV/Å, and found its force constants by perturbation theory, at 500 eV and Γ. They were interpolated to 4×4×4 wavevectors, with the long-ranged forces of the Born charges. A mode's diffusivity sums its couplings to the others by the heat flux, and we gave that sum's delta function a Gaussian's standard deviation of 1.1 meV, which is four spacings of the lower half of the modes. The modes have Bose–Einstein statistics, and the structure is frozen at every temperature. Anharmonicity, the long free paths of sound waves, any electrons' heat and a film's interfaces are left out.", "known_error": "It usually reads low, and it failed its check on films. For about 55 bulk oxide glasses at room temperature, it gave a median 0.8 of the measured value, and 0.65 to 1.1 for eight in ten. About a quarter of those were measured as diffusivities, which we multiplied by our own heat capacities. For 19 oxide and nitride films the median was 0.8 too, but that range was 0.5 to 1.6, and it predicted the changes between one laboratory's films no better than assuming none. In–Zn and In–Ga–Zn oxides read 0.45 to 0.75, and no oxide of Hf or Zr could be checked. Other temperatures are nearly unchecked, and the cold values can be much lower still, as Si₃N₄'s was at 100 K.", "at_300_k_w_per_m_k": 0.847, "along_x_y_and_z_at_300_k_w_per_m_k": [0.822, 0.857, 0.862], "by_temperature_w_per_m_k": {"100 K": 0.418, "150 K": 0.583, "200 K": 0.703, "250 K": 0.787, "300 K": 0.847, "400 K": 0.921, "500 K": 0.961, "600 K": 0.986}}, "dielectric_response": {"method": "Perturbation theory in r²SCAN+rVV10 by our DFT code, on a shifted 2×2×2 mesh, with the ions' part from the harmonic modes at Γ. One soft mode can dominate that part in a cell.", "known_error": "These weren't themselves checked against measurements. In 356 oxide cells both constants were a median 2% above those of a method in VASP, whose static constant erred by about 25% against measured oxides. That one was 1.6 to 1.8 times too high for five of nine films with much La or Zr, and only 0.4 to 0.6 of the four highest measured constants, those of Nb₂O₅, SrTa₂O₆, LaLuO₃ and a bismuth borate.", "electronic_dielectric_constant": 4.51, "static_dielectric_constant": 24.1, "mean_born_charges_e": {"Hf": 4.91, "La": 4.24, "O": -2.57, "Ti": 4.71, "Zr": 5.27}}, "run_times": ["r²SCAN+rVV10 relaxation, perturbation theory with a field and Allen–Feldman sums in our DFT code (98 atoms): 666 s on 16 vCPUs (AMD EPYC)."]}